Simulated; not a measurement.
{"material": "amorphous SiO₂/largely crystalline HfO₂ with an oxide layer of 75% Sn and 25% Ti", "family": "dipole layers between amorphous silica and largely crystalline hafnia", "design": {"dopant": "Ti", "codopant": "Sn", "share": 75}, "added_cations_1e14_per_cm2": {"Sn": 5.44, "Ti": 1.81}, "method": "Learned potentials made this structure. NEP89 quenched the two films, and PET-MAD relaxed them, and then, with every mass set to 25 u, melted the middle of the stack at 5000 K, held it at 3200 K for 4.5 ps, cooled it to 1400 K in 9 ps and then to 100 K, and relaxed it. r²SCAN at 500 eV (PAW, Γ point, dipole correction) then relaxed it for up to 12 steps, towards 0.12 eV/Å. Atoms tagged 0 stayed where the potentials put them, and those tagged 2 moved as one body. The undoped stacks' and crystalline oxides' values were calculated beforehand in the DFT code, with the same PAW files. A threshold shift is the vacuum step of a blank, which is the same stack with a layer of HfO₂, less this stack's.", "check_against_measurements": "This method missed its check: for six elements, differences between mean shifts were 0.32 V off, where 0.25 was allowed and predicting no change gives 0.44. That supports a large change's direction, and not its size. The other quantities are unchecked. No measured shift was compared for Sn. Measured with Ti alone, in other stacks: about +0.25 V for 1 nm of its oxide (Maeng et al., Applied Physics Letters 96, 082905, 2010).", "limits": "There is no silicon channel, gate metal or fixed charge, and the layer was put at the interface by hand. The potentials have no explicit long-range electrostatics. PET-MAD's energies favour large dipoles more than r²SCAN's do, so it probably exaggerates differences between layers. The slab's free faces can set its gap. The melt's height is fixed by an assumed volume for each oxide, which the added thickness mostly repeats.", "note": "This is one small glass. Its step scatters from glass to glass by 0.6 to 1.2 V, depending on the layer, so only the mean of many is a prediction. A state's shares are as the DFT code divides it among the atoms, and another division would give other shares.", "zero_of_the_shifts": "The blank only adds HfO₂ to HfO₂, which should shift nothing, yet its vacuum step lies 0.26 ± 0.05 V from that of the stack with no layer, for an unknown cause. So the zero of these shifts is unsure by about that much, and those from the blank were mostly more negative than the measured ones. This layer's mean shift is negative from the blank and positive from the stack with no layer, so the calculation doesn't show which way it moves a threshold.", "threshold_shift_of_all_cells_V": {"mean": -0.177, "standard_error": 0.064, "cells": 120, "mean_from_the_stack_with_no_layer": 0.059}, "r2SCAN": {"vacuum_step_hafnia_less_silica_eV": -1.806, "slab_gap_eV": 3.029, "highest_filled_state_shares": {"O": 0.95, "Si": 0.01, "Hf": 0.03, "Sn": 0.01, "Ti": 0.01}, "lowest_empty_state_shares": {"O": 0.25, "Si": 0.0, "Hf": 0.04, "Sn": 0.03, "Ti": 0.68}, "threshold_shift_V": 0.529, "largest_force_left_eV_per_angstrom": 0.291, "dopants": {"Sn": {"effective_coordination_number": 4.84, "oxygen_bond_angstrom": 2.021, "share_of_its_oxygens_on_Si": 0.41, "share_of_its_oxygens_on_Hf": 0.52}, "Ti": {"effective_coordination_number": 5.01, "oxygen_bond_angstrom": 1.914, "share_of_its_oxygens_on_Si": 0.11, "share_of_its_oxygens_on_Hf": 0.89}}, "Si_O_Si_bridges": 38, "oxygens_on_one_Si": 21, "O_O_bonds": 0}, "structure_from_the_learned_potentials": {"cell_angstrom": [10.5, 10.5, 29.0], "elements": "O O O O O O Si O Si Si Si O O O O O Si Si Si O O O O O O Si Si Si O O O Si O O O O Si O O O O Si O O O O Si Si O O Si Si O O Si O O O O O Si Si Si Si O O O Si O O O Si O O Hf O O Hf Hf Hf O O O Hf O O O O Hf O O O Hf O O Hf O O O O Hf O Hf O O Hf O O O O O O Hf Hf Hf O Hf Hf O O O Hf Hf O Hf O O O Hf O Hf O O O O O O O O Hf Hf O O Hf O Sn O O O Sn Ti O O Sn O Sn O O O Sn O O O Ti O Sn O O", "tags": "010001100100101110101101100111011110100001101111011100001100000110101010222211121121122122122121222111221222211122111111122211121211212121222211111111111111111111111111", "positions_angstrom": [[2.609, 7.785, 8.145], [5.381, 3.878, 9.833], [5.663, 5.964, 8.361], [4.306, 8.141, 6.196], [8.296, 1.01, 6.033], [6.844, 7.338, 12.277], [8.49, 2.201, 13.005], [8.242, 5.737, 7.356], [5.286, 4.387, 8.295], [9.728, 4.507, 11.544], [10.488, 8.053, 6.31], [6.395, 3.799, 7.286], [0.606, 5.281, 11.894], [2.153, 3.563, 5.576], [4.484, 1.066, 9.973], [9.964, 0.215, 10.879], [1.772, 5.724, 10.849], [8.825, 5.439, 5.87], [1.282, 8.137, 8.973], [3.838, 4.085, 7.633], [3.075, 0.162, 12.106], [3.257, 5.852, 11.468], [0.274, 1.742, 5.866], [9.483, 3.428, 12.742], [5.52, 0.813, 12.432], [6.728, 1.001, 6.363], [0.624, 3.317, 6.11], [2.317, 0.214, 13.532], [7.644, 6.997, 9.656], [1.09, 1.866, 9.526], [6.477, 1.127, 7.991], [5.622, 0.308, 9.096], [9.346, 7.954, 11.39], [7.766, 1.767, 11.631], [3.712, 2.712, 11.913], [6.797, 8.0, 7.38], [0.748, 3.428, 9.246], [1.538, 8.068, 5.792], [9.853, 0.628, 8.061], [2.889, 5.972, 6.121], [6.051, 10.086, 5.939], [3.185, 7.0, 14.944], [1.273, 9.712, 9.322], [4.785, 4.361, 5.216], [1.736, 1.75, 13.687], [1.873, 4.484, 9.776], [3.853, 0.813, 19.075], [0.23, 0.46, 9.476], [9.567, 6.902, 5.572], [9.894, 3.792, 10.088], [6.94, 0.36, 11.688], [8.048, 7.013, 11.235], [9.976, 4.324, 5.541], [4.895, 9.647, 8.261], [7.15, 6.618, 8.174], [6.222, 2.207, 5.379], [6.483, 6.606, 15.534], [1.311, 7.147, 10.242], [7.487, 4.775, 5.107], [0.604, 3.731, 7.665], [3.409, 4.463, 6.099], [5.507, 8.925, 6.942], [6.265, 3.812, 5.665], [4.156, 1.228, 11.551], [1.065, 9.652, 13.521], [0.049, 7.833, 7.962], [9.452, 0.978, 13.601], [2.859, 7.511, 6.561], [8.45, 5.457, 11.551], [9.984, 9.557, 5.961], [7.654, 9.842, 12.686], [9.77, 0.587, 6.454], [8.803, 3.591, 21.879], [1.81, 8.842, 21.886], [7.054, 10.256, 22.364], [3.554, 1.196, 23.893], [1.633, 6.651, 18.477], [6.003, 1.204, 14.985], [1.956, 3.239, 19.737], [5.305, 2.343, 23.467], [3.634, 4.738, 20.229], [5.325, 1.52, 18.624], [3.559, 8.887, 23.844], [0.063, 0.484, 18.555], [0.682, 0.487, 16.449], [1.807, 6.12, 22.076], [7.056, 6.447, 23.888], [10.188, 7.384, 19.866], [7.055, 5.006, 22.363], [1.806, 3.592, 21.882], [8.872, 4.396, 18.023], [5.308, 3.589, 21.88], [3.555, 10.255, 22.367], [5.131, 7.204, 18.047], [8.805, 8.84, 21.882], [5.304, 4.574, 15.12], [0.057, 6.447, 23.89], [5.304, 0.869, 22.078], [7.056, 1.197, 23.889], [6.116, 9.748, 14.985], [6.318, 7.994, 14.108], [7.025, 4.323, 16.263], [8.804, 2.344, 23.464], [3.557, 3.638, 23.838], [1.289, 9.286, 18.148], [1.808, 7.591, 23.468], [1.806, 0.87, 22.078], [0.055, 1.198, 23.891], [3.557, 6.445, 23.889], [2.284, 4.183, 18.099], [6.77, 7.503, 20.109], [7.142, 4.567, 20.241], [0.056, 10.257, 22.367], [3.556, 5.006, 22.362], [8.43, 8.445, 19.768], [9.754, 3.105, 15.657], [5.471, 3.37, 19.791], [3.492, 5.814, 18.488], [0.067, 4.71, 20.068], [2.415, 1.14, 18.273], [2.367, 8.093, 15.944], [5.306, 7.592, 23.464], [1.806, 2.343, 23.466], [0.055, 8.888, 23.842], [5.118, 8.534, 19.675], [3.438, 7.451, 19.938], [6.788, 10.024, 19.959], [8.805, 0.867, 22.076], [1.518, 8.259, 19.839], [5.304, 8.841, 21.879], [2.632, 9.993, 16.759], [4.239, 9.911, 17.956], [5.306, 6.118, 22.074], [0.236, 2.131, 19.776], [7.053, 8.889, 23.839], [7.253, 2.116, 19.948], [7.056, 3.64, 23.84], [7.079, 1.485, 16.683], [0.053, 3.639, 23.837], [0.055, 5.007, 22.364], [8.806, 7.592, 23.467], [8.806, 6.119, 22.076], [0.142, 9.94, 20.281], [8.929, 3.366, 19.8], [6.671, 10.272, 10.219], [9.699, 9.53, 12.528], [3.776, 5.749, 15.852], [7.377, 2.406, 14.161], [3.654, 2.187, 20.121], [4.561, 4.419, 11.522], [7.234, 0.846, 18.623], [8.92, 1.922, 18.161], [1.894, 6.558, 14.051], [10.234, 5.976, 18.301], [8.723, 9.989, 18.399], [0.43, 7.482, 14.997], [10.305, 6.242, 16.331], [5.456, 4.765, 13.209], [5.326, 4.636, 18.175], [0.283, 1.64, 14.934], [8.373, 7.008, 18.149], [4.37, 7.653, 14.078], [3.213, 0.023, 14.888], [8.302, 3.057, 16.679], [4.752, 2.703, 15.274], [6.741, 6.071, 17.527], [9.376, 8.343, 14.219], [3.689, 10.135, 20.257]]}, "structure_after_r2SCAN": {"cell_angstrom": [10.5, 10.5, 29.0], "elements": "O O O O O O Si O Si Si Si O O O O O Si Si Si O O O O O O Si Si Si O O O Si O O O O Si O O O O Si O O O O Si Si O O Si Si O O Si O O O O O Si Si Si Si O O O Si O O O Si O O Hf O O Hf Hf Hf O O O Hf O O O O Hf O O O Hf O O Hf O O O O Hf O Hf O O Hf O O O O O O Hf Hf Hf O Hf Hf O O O Hf Hf O Hf O O O Hf O Hf O O O O O O O O Hf Hf O O Hf O Sn O O O Sn Ti O O Sn O Sn O O O Sn O O O Ti O Sn O O", "tags": "010001100100101110101101100111011110100001101111011100001100000110101010222211121121122122122121222111221222211122111111122211121211212121222211111111111111111111111111", "positions_angstrom": [[2.609, 7.785, 8.145], [5.427, 3.911, 9.843], [5.663, 5.964, 8.361], [4.306, 8.141, 6.196], [8.296, 1.01, 6.033], [6.867, 7.343, 12.26], [8.388, 2.213, 12.847], [8.242, 5.737, 7.356], [5.286, 4.387, 8.295], [9.74, 4.518, 11.471], [10.488, 8.053, 6.31], [6.395, 3.799, 7.286], [0.632, 5.231, 11.873], [2.153, 3.563, 5.576], [4.523, 1.227, 9.835], [9.877, 0.284, 10.805], [1.784, 5.723, 10.823], [8.825, 5.439, 5.87], [1.277, 8.136, 8.972], [3.838, 4.085, 7.633], [3.012, 0.214, 11.73], [3.277, 5.908, 11.393], [0.274, 1.742, 5.866], [9.466, 3.38, 12.611], [5.42, 0.872, 12.353], [6.728, 1.001, 6.363], [0.624, 3.317, 6.11], [2.224, 0.299, 13.134], [7.653, 7.001, 9.646], [1.11, 1.866, 9.521], [6.477, 1.127, 7.991], [5.605, 0.32, 9.055], [9.343, 7.991, 11.368], [7.646, 1.776, 11.491], [3.727, 2.806, 11.842], [6.797, 8.0, 7.38], [0.771, 3.426, 9.231], [1.538, 8.068, 5.792], [9.853, 0.628, 8.061], [2.889, 5.972, 6.121], [6.051, 10.086, 5.939], [3.148, 7.242, 14.612], [1.249, 9.706, 9.346], [4.785, 4.361, 5.216], [1.618, 1.83, 13.115], [1.897, 4.473, 9.765], [3.715, 1.095, 18.597], [0.228, 0.474, 9.45], [9.567, 6.902, 5.572], [9.897, 3.811, 10.023], [6.836, 0.368, 11.62], [8.056, 7.03, 11.219], [9.976, 4.324, 5.541], [4.895, 9.647, 8.261], [7.15, 6.618, 8.174], [6.222, 2.207, 5.379], [6.415, 6.728, 15.505], [1.272, 7.128, 10.224], [7.487, 4.775, 5.107], [0.604, 3.731, 7.665], [3.409, 4.463, 6.099], [5.507, 8.925, 6.942], [6.265, 3.812, 5.665], [4.109, 1.34, 11.38], [1.043, 9.688, 13.236], [0.049, 7.833, 7.962], [9.361, 1.032, 13.485], [2.859, 7.511, 6.561], [8.48, 5.479, 11.536], [9.984, 9.557, 5.961], [7.547, 9.894, 12.648], [9.77, 0.587, 6.454], [8.662, 3.93, 21.337], [1.669, 9.181, 21.344], [6.912, 10.594, 21.822], [3.412, 1.535, 23.351], [1.507, 6.995, 17.984], [5.73, 1.261, 14.656], [1.811, 3.528, 19.231], [5.164, 2.682, 22.925], [3.506, 5.028, 19.691], [5.183, 1.773, 18.18], [3.417, 9.226, 23.302], [-0.058, 0.783, 18.004], [0.657, 0.86, 15.945], [1.665, 6.459, 21.534], [6.915, 6.785, 23.346], [10.127, 7.663, 19.462], [6.914, 5.344, 21.821], [1.664, 3.931, 21.34], [8.8, 4.642, 17.539], [5.167, 3.928, 21.338], [3.413, 10.594, 21.826], [5.039, 7.37, 17.716], [8.664, 9.179, 21.34], [5.114, 4.678, 15.19], [-0.085, 6.785, 23.349], [5.162, 1.207, 21.537], [6.914, 1.536, 23.347], [6.017, 9.853, 14.925], [6.361, 8.086, 14.076], [6.941, 4.399, 15.976], [8.663, 2.682, 22.922], [3.415, 3.977, 23.296], [1.122, 9.578, 17.613], [1.666, 7.93, 22.926], [1.664, 1.209, 21.536], [-0.087, 1.537, 23.349], [3.416, 6.783, 23.347], [2.056, 4.494, 17.608], [6.712, 7.818, 19.538], [6.928, 5.018, 19.491], [-0.086, 10.596, 21.825], [3.414, 5.344, 21.821], [8.406, 8.761, 19.249], [9.758, 3.43, 15.294], [5.264, 3.612, 19.25], [3.316, 6.132, 17.961], [-0.042, 4.992, 19.59], [2.295, 1.433, 17.802], [2.321, 8.37, 15.56], [5.165, 7.931, 22.922], [1.664, 2.682, 22.924], [-0.087, 9.227, 23.3], [4.992, 8.825, 19.178], [3.302, 7.772, 19.456], [6.698, 10.334, 19.507], [8.664, 1.206, 21.534], [1.401, 8.584, 19.332], [5.162, 9.179, 21.338], [2.509, 10.294, 16.298], [4.114, 10.178, 17.489], [5.165, 6.456, 21.532], [0.1, 2.418, 19.258], [6.911, 9.228, 23.297], [7.106, 2.498, 19.43], [6.914, 3.978, 23.299], [6.933, 1.592, 16.3], [-0.089, 3.978, 23.296], [-0.086, 5.346, 21.822], [8.665, 7.931, 22.926], [8.665, 6.458, 21.535], [-0.011, 10.252, 19.744], [8.842, 3.615, 19.25], [6.566, 10.202, 10.202], [9.607, 9.629, 12.431], [3.571, 6.024, 15.641], [7.298, 2.485, 14.007], [3.505, 2.47, 19.646], [4.61, 4.518, 11.511], [7.126, 1.116, 18.148], [8.798, 2.165, 17.673], [1.891, 6.813, 13.675], [10.167, 6.198, 17.834], [8.614, 10.265, 17.869], [0.425, 7.667, 14.678], [10.35, 6.286, 15.872], [5.344, 4.86, 13.26], [5.03, 4.764, 17.531], [0.298, 2.075, 14.455], [8.401, 7.293, 17.698], [4.414, 7.822, 13.841], [3.227, 0.282, 14.434], [8.169, 3.152, 16.11], [4.577, 2.786, 15.175], [6.722, 6.197, 17.544], [9.293, 8.553, 14.15], [3.524, 10.423, 19.754]]}, "run_times": ["melt and quench of 2 cells with the learned potential PET-MAD, 64 runs (168 atoms): 2,033 to 5,583 s each on 4 vCPUs (AMD EPYC, Intel Xeon).", "r²SCAN relaxation, 127 runs (168 atoms): 109 to 1,089 s each on 16 vCPUs (AMD EPYC, Intel Xeon).", "HSE06 single point, 3 runs (168 atoms): 490 to 1,494 s each on 16 vCPUs (AMD EPYC, Intel Xeon)."]}